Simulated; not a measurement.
{"formula": "C6H10N2S2", "space_group": "C2/c", "property": "band gap", "method": {"name": "HSE06, without phonons or spin–orbit coupling, but for the values that name the coupling", "program": "dft", "known_error": ""}, "notes": ["HSE06's band edges were sought on its k-mesh, at points where the ground state's bands lie at or near their edges, and where its own levels pointed to a narrower gap. So a place that symmetry doesn't fix is usually taken from those bands, and is only rough.", "Coordinates of k are in the reciprocal axes of the conventional cell."], "values": {"band_gap_eV": 2.75, "gap_type": "indirect", "valence_top_at": "zone-boundary point k = (0.5, 0.5, 0)", "conduction_bottom_at": "Γ", "least_direct_gap_eV": 2.85, "least_direct_gap_at": "near k = (1, 0.23, 0)", "band_gap_with_spin_orbit_eV": 2.75}, "structure": {"cell": {"a": 10.379, "b": 7.323, "c": 10.208, "beta": 96.51}, "sites": [["C", "8f", 0.0451, 0.1325, 0.1964], ["C", "8f", 0.072, 0.1902, 0.747], ["C", "8f", 0.2061, 0.0431, 0.5914], ["H", "8f", 0.0988, 0.3075, 0.6901], ["H", "8f", 0.1245, 0.1972, 0.8461], ["H", "8f", 0.1674, 0.1241, 0.5058], ["H", "8f", 0.2103, 0.3869, 0.3565], ["H", "8f", 0.2648, 0.4096, 0.9409], ["N", "8f", 0.1071, 0.0237, 0.6799], ["S", "8f", 0.0593, 0.3207, 0.1061]], "relaxed_in": "r²SCAN+rVV10", "starting_structure": "a measured one from the Crystallography Open Database"}, "ground_state": {"method": "r²SCAN+rVV10", "program": "dft", "energy_above_hull_meV_per_atom": 181, "band_gap_eV": 1.9, "magnetic_order": "none"}, "notes_on_the_results": {"notes": ["Spin–orbit coupling doesn't change the gap in r²SCAN on this structure, and so is taken not to change HSE06's.", "The remaining notes are on the crystal's structure and ground state.", "Its volume ends 6% smaller than in the measured structure from which it began. The calculation leaves out thermal and zero-point expansion."]}, "run_times": {"this_property": ["HSE06 single point with band energies (40 atoms, 30 k-points, bands at 8 k-points): 29 s on 16 vCPUs (Intel Xeon).", "r²SCAN single point (40 atoms, 30 k-points): 20 s on 4 vCPUs (Intel Xeon).", "r²SCAN single point (40 atoms, 100 k-points): 7 s on 16 vCPUs (AMD EPYC).", "r²SCAN single point with band energies, 3 runs (40 atoms, 30 k-points): from 4 s (bands at 15 k-points) to 9 s (bands at 49 k-points) on 16 vCPUs (AMD EPYC), summing to 19 s.", "r²SCAN+SOC single point with band energies (40 atoms, 30 k-points, with a search for the band edges over many further k-points): 19 s on 16 vCPUs (AMD EPYC).", "Together these used 21 vCPU-minutes.", "Of these, the runs added for a study of the band edges with spin–orbit coupling (methods run: r²SCAN, r²SCAN+SOC) used 13 vCPU-minutes.", "A calculation may also rest on runs that weren't added for it."]}}